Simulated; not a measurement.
{"formula": "MgAlF5", "space_group": "C2/c", "property": "relaxed structure and formation energy", "method": {"name": "r²SCAN", "program": "dft", "known_error": "On oxides and halides in our tests, it missed measured formation enthalpies by 0.07 eV per atom and volumes by 1% on average. Its competing phases and elements may have used any of our builds. Put on one zero, their energies agreed within 0.13 meV per atom in nine of ten, but about one magnetic run in fifty ended in another state."}, "notes": ["A learned potential took the relaxation's first steps, and DFT finished it. No distortion of lower symmetry was looked for, except any that an order of spins or orbitals brings, so the crystal may be unstable against one.", "The hull is built from a list of measured and predicted phases of these elements, in the same method. Most of those were relaxed by a learned potential and then loosely by DFT, which in a few left the potential's cell as it was.", "A label such as F1 counts that element's sites, in the structure's order.", "The formation energy is relative to hcp Mg, fcc Al and F₂ molecules.", "The gap of a halide in r²SCAN is typically 25 to 35% too narrow, by our tests."], "structure": {"cell": {"a": 8.145, "b": 5.945, "c": 7.04, "beta": 115.81}, "sites": [["Mg", "4e", 0, 0.4695, 0.25], ["Al", "4a", 0, 0, 0], ["F", "4e", 0, 0.0863, 0.25], ["F", "8f", 0.0193, 0.296, 0.9636], ["F", "8f", 0.2399, 0.0325, 0.6273]], "relaxed_in": "r²SCAN", "before_relaxation": {"source": "a calculated one from the Open Quantum Materials Database", "space_group": "C2/c", "cell": {"a": 8.041, "b": 5.837, "c": 6.94, "beta": 115.78}, "sites": [["Mg", "4e", 0, 0.4639, 0.25], ["Al", "4a", 0, 0, 0], ["F", "4e", 0, 0.0947, 0.25], ["F", "8f", 0.0269, 0.2986, 0.963], ["F", "8f", 0.2407, 0.0424, 0.632]]}}, "values": {"formation_energy_eV_per_atom": -3.818, "energy_above_hull_meV_per_atom": 38, "cohesive_energy_eV_per_atom": 5.2, "band_gap_eV": 8.09, "gap_is_direct": true, "least_direct_gap_eV": 8.09, "density_g_per_cm3": 3.17, "volume_Å3_per_atom": 10.96, "magnetic_order": "none", "dimensions_of_bonding": 3, "is_polar": false, "nearest_neighbours_Å": {"Al–F": 1.77, "Mg–F": 1.91}, "neighbours": {"Mg": "7 F (4 at 1.91 to 2.01 and 3 at 2.28 to 2.33 Å) [distorted MgF₇ pentagonal bipyramid]", "Al": "6 F (2 at 1.77, 2 at 1.80 and 2 at 1.83 Å) [AlF₆ octahedron, angles 84 to 96°]", "F1": "2 Al at 1.83 Å (147° apart) and 1 Mg at 2.28 Å", "F2": "1 Al at 1.80 Å and 2 Mg at 2.01 and 2.33 Å", "F3": "1 Al at 1.77 Å and 1 Mg at 1.91 Å"}, "shortest_distances_of_other_pairs_Å": {"Mg–Al": 3.3, "Al–Al": 3.52, "Mg–Mg": 3.54}, "lowest_mixture_of_other_formulas": [{"formula": "AlF3", "space_group": "R-3c", "share_of_atoms": 0.571, "formation_energy_eV_per_atom": -3.87, "structure_is_from": "the Materials Project"}, {"formula": "MgF2", "space_group": "P4_2/mnm", "share_of_atoms": 0.429, "formation_energy_eV_per_atom": -3.835, "structure_is_from": "the Materials Project"}], "energy_above_that_mixture_meV_per_atom": 38}, "notes_on_the_results": {"notes": ["Through its 7 F, Mg shares edges with 2 Mg and 2 Al, and corners with 4 Al. Through its 6 F, Al shares edges with 2 Mg, and corners with 4 Mg and 2 Al (Al–F–Al 147°).", "Another structure of this formula, one built by analogy in space group P2_1/c, lies 3 meV per atom above the crystal, which counts as a tie, and has nearly the same volume.", "The relaxed crystal is itself among the listed phases, one built by analogy.", "No moments survive from a start with parallel spins.", "The band gap is direct, at Γ."]}, "run_times": {"relaxation_and_ground_state": ["The learned potential PET-MAD, first guess at the structure, which DFT may not use (14 atoms): 19 s on 4 vCPUs (Intel Xeon).", "r²SCAN single point, 2 runs (14 atoms): 11 s (264 k-points) and 13 s (60 k-points, spin-polarised) on 4 vCPUs (AMD EPYC).", "r²SCAN relaxation (14 atoms, 60 k-points, 5 steps): 11 s on 4 vCPUs (AMD EPYC).", "r²SCAN single point with band energies (14 atoms, 60 k-points, bands at 113 k-points): 8 s on 16 vCPUs (AMD EPYC).", "r²SCAN single point with band energies (14 atoms, 60 k-points, bands at 5 k-points): 8 s on 4 vCPUs (AMD EPYC).", "Together these used 6.3 vCPU-minutes."]}}